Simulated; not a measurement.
{"molecule": "TiH3Cl", "what": "The cross section and rate for the ionisation of chlorotrihydridotitanium by electrons, with its polarisability, in the gas", "formula": "H3ClTi", "about": "Each species is calculated as one molecule in vacuum, in its lowest form found. Molecules are chosen to fill series, and some have never been made.", "series": ["The ions of MH3Cl, in the gas", "The ions of TiClX3, in the gas", "The ions of TiH3X, in the gas", "The ions of TiHₙCl, in the gas", "The ions of TiH₄₋ₙClₙ, in the gas"], "method": {"structure": "The lowest form found of the neutral, a singlet, from starts that the learned potential OrbMol-v2 proposed. It was relaxed in ωB97X-D3(BJ), in PySCF.", "cross_section": "The binary-encounter-Bethe (BEB) model of Kim and Rudd (Phys. Rev. A 50, 3954), a formula with no fitted constant, on the binding and kinetic energies of Hartree–Fock orbitals from PySCF 2.15.1. Those are in def2-TZVP. The level with the largest share (98%) of the orbital that ωB97X-D3(BJ)'s ion lacks is moved to ωB97M-V's vertical ionisation energy, as is any that lies above that, and the others keep Hartree–Fock's energies, which are often too deep. The rates depend strongly on those levels, so they're rougher than the peak. It's the total over all the ions that a collision gives, but leaves out excitation followed by autoionisation. Orbitals of like energies are listed together. Atoms beyond Ne have that basis uncontracted, and SBKJC core potentials, after Huo and Kim (Chem. Phys. Lett. 319, 576). Ionisation from those cores is left out.", "on_G₀W₀'s_levels": "The same sum, on ωB97X-D3(BJ)'s orbitals in that basis, with their binding energies from PySCF's G₀W₀ (density-fitted, by analytic continuation), and with no level moved. Each estimates a band of the photoelectron spectrum, without spin–orbit coupling, though beyond about 20 eV a real band often breaks up into satellites. Levels that DFT puts deeper than 40 eV only keep DFT's energies, and are marked so. A level's make-up is Löwdin's, in the free atoms' orbitals.", "dipole_and_polarisability": "ωB97M-V without its VV10 term, in PySCF, with all electrons in x2c-TZVPPall and diffuse functions. The polarisability is the electronic part alone, from the dipole in small static fields."}, "checks_against_measurements": ["On 1 measured peak cross section of a transition metal's compound, BEB on Hartree–Fock's levels is off by 0.30 Å² (2.0%), but that is too few to judge. BEB on G₀W₀'s levels is off by 9.7%.", "The rates, and the cross sections away from the peak, aren't checked.", "On 23 measured first photoelectron bands of transition metals' compounds (mostly closed shells), G₀W₀ is off by a mean of 0.25 eV (2.6%) and at most 0.7 eV, which passes the limit of 5% that was set beforehand. Their deeper levels aren't checked.", "On 16 measured polarisabilities (of hydrides, halides, three metallocenes and OsO4), ωB97M-V is off by a mean of 0.31 Å³ (3.6%), which passes the limit of 6% that was set beforehand, as do its trends. It had no case like this one, so this counts as unchecked."], "vertical_ionisation_energy_eV": {"ωB97M-V": 11.52, "PBE0-D3(BJ)": 11.25, "r²SCAN-D4": 11.12, "B2GP-PLYP-D3(BJ)": 11.43, "CCSD(T)": 11.38}, "Hartree–Fock_orbitals_[binding_eV,kinetic_eV,electrons]": [[12.7, 33.0, 4, "moved to the ionisation energy"], [13.1, 20.4, 2], [13.2, 24.6, 4], [14.6, 26.3, 2], [29.5, 16.1, 2], [53.3, 66.6, 6], [83.7, 37.7, 2]], "BEB_cross_section_Å²": {"12 eV": 0.0857, "15 eV": 1.1, "20 eV": 3.27, "30 eV": 5.86, "50 eV": 7.69, "70 eV": 7.99, "100 eV": 7.68, "200 eV": 6.01, "500 eV": 3.5, "1000 eV": 2.12}, "its_peak": {"eV": 70, "Å²": 7.99}, "BEB_rate_coefficient_for_Maxwellian_electrons_m³_per_s": {"kT = 2 eV": {"value": 1.4e-16, "with_the_methods'_highest_and_lowest_ionisation_energies": [1.4e-16, 1.7e-16]}, "kT = 3 eV": {"value": 1.5e-15, "with_the_methods'_highest_and_lowest_ionisation_energies": [1.5e-15, 1.6e-15]}, "kT = 5 eV": {"value": 1.1e-14, "with_the_methods'_highest_and_lowest_ionisation_energies": [1.1e-14, 1.1e-14]}, "kT = 10 eV": {"value": 5.8e-14, "with_the_methods'_highest_and_lowest_ionisation_energies": [5.8e-14, 6e-14]}}, "on_G₀W₀'s_levels": {"G₀W₀_levels_[binding_eV,kinetic_eV,electrons,make-up]": [[11.6, 38.2, 4, "58% H 1s, 33% Ti 3d"], [12.2, 22.2, 2, "60% H 1s, 23% Ti 4s"], [12.6, 26.4, 4, "86% Cl 3p"], [13.6, 28.5, 2, "83% Cl 3p"], [24.8, 16.4, 2, "91% Cl 3s"], [45.8, 65.5, 6, "99% Ti 3p", "DFT's"], [71.2, 37.1, 2, "97% Ti 3s", "DFT's"]], "BEB_cross_section_Å²": {"12 eV": 0.0629, "15 eV": 1.36, "20 eV": 3.57, "30 eV": 6.25, "50 eV": 8.14, "70 eV": 8.48, "100 eV": 8.17, "200 eV": 6.41, "500 eV": 3.74, "1000 eV": 2.26}, "its_peak": {"eV": 70, "Å²": 8.48}, "BEB_rate_coefficient_for_Maxwellian_electrons_m³_per_s": {"kT = 2 eV": 1.7e-16, "kT = 3 eV": 1.7e-15, "kT = 5 eV": 1.2e-14, "kT = 10 eV": 6.2e-14}, "agreement": "Its first level, at 11.61 eV, is 1% above ωB97M-V's vertical ionisation energy. Its peak is 6% above that on Hartree–Fock's levels, and its rate at kT = 3 eV is 14% above theirs."}, "in_ωB97M-V": {"dipole_moment_D": 0.65, "mean_polarisability_Å³": 8.55}, "atoms_in_ωB97X-D3(BJ)_Å": "Ti 0.000 0.000 0.000; H 0.317 -1.530 -0.621; H -1.650 0.142 0.288; H 0.459 1.155 -1.132; Cl 1.101 0.292 1.842", "run_times": ["ωB97X-D3(BJ) relaxations of a neutral species, with its vibrations, and its single points in four functionals and with spin–orbit coupling, and its ions at that structure, its Hartree–Fock orbitals and its dipole in small fields, in PySCF (5 atoms): 224 s on 4 vCPUs (AMD EPYC).", "ωB97X-D3(BJ) single points of a neutral and its cation, with the neutral's Hartree–Fock orbitals and G0W0 levels, in PySCF (5 atoms): 38 s on 4 vCPUs (Intel Xeon)."]}